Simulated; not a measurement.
{"formula": "Ni4Pd15Pt", "space_group": "P4/mmm", "property": "band gap", "method": {"name": "HSE06, without phonons or spin–orbit coupling", "program": "dft", "known_error": "In our tests HSE06 closed several narrow gaps, of up to 0.3 eV, and an optical one of 0.75 eV. A zero can also be false where the real crystal has a lower symmetry."}, "notes": ["The remaining notes are on the crystal's structure and ground state.", "r²SCAN can give a metal moments that are too large, or that the real one lacks, and can choose the wrong order."], "caution": "The crystal's structure or ground state is in some doubt; see the notes after the results.", "values": {"band_gap_eV": 0.0}, "structure": {"cell": {"a": 3.856, "c": 19.238}, "sites": [["Ni", "2g", 0, 0, 0.2025], ["Ni", "2g", 0, 0, 0.4008], ["Pd", "1c", 0.5, 0.5, 0], ["Pd", "2e", 0, 0.5, 0.5], ["Pd", "2h", 0.5, 0.5, 0.2035], ["Pd", "2h", 0.5, 0.5, 0.401], ["Pd", "4i", 0, 0.5, 0.1048], ["Pd", "4i", 0, 0.5, 0.3021], ["Pt", "1a", 0, 0, 0]], "relaxed_in": "r²SCAN", "starting_structure": "a calculated one from the Alexandria database"}, "ground_state": {"method": "r²SCAN", "program": "dft", "energy_above_hull_meV_per_atom": 38, "band_gap_eV": 0.0, "band_gap_with_spin_orbit_eV": 0.0, "magnetic_order": "ferromagnetic"}, "notes_on_the_results": {"notes": ["Neither spin has a gap at the Fermi level in HSE06.", "The remaining notes are on the crystal's structure and ground state.", "A distortion to a lower symmetry shifts atoms by up to 0.03 Å, which is averaged out in the structure that is given."]}, "run_times": {"this_property": ["HSE06 single point with band energies (20 atoms, 50 k-points, bands at 15 k-points, spin-polarised): 32 min on 32 vCPUs (Intel Xeon).", "HSE06 single point (20 atoms, 50 k-points, spin-polarised): 46 min on 16 vCPUs (Intel Xeon).", "Together these used 30 vCPU-hours."]}}